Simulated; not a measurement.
{"formula": "C15H10BrNO2", "space_group": "Cc", "property": "orbital make-up of the electronic states", "method": {"name": "r²SCAN+rVV10, with Löwdin's projections of the states", "program": "our DFT code", "known_error": "In our tests on 61 crystals, our DFT code and VASP agreed within 0.05 eV on a centre and 1 point on a share nine times in ten, but another choice of orbitals often changes a share by 10 to 60% of itself, and typically moves a centre by 0.1 eV, or by 0.3 for an early metal's d and 0.7 for a metal's p."}, "notes": ["Our DFT code projects the states on free atoms' orbitals, made orthogonal by Löwdin's method, and our own script averages over energy, so counts and shares are approximate.", "A shell's centre is the mean energy of the middle 80% of its filled states, over all its element's atoms, and its marks are the means around their 10% and 90% points. Its count includes its share of the bonds, so a formally empty shell has one too.", "Energies are from the valence-band top, and states are counted down to −12 eV. A shell may have gaps between its marks, so its centre is a mean and needn't be a level. Weight in a distant band can pull a mark far out, and the centre too.", "The shares of the highest filled and the lowest empty state are means over any states that are degenerate with them. Those within 0.3 eV can differ, since a flatter band nearby can outweigh that state.", "The rest of the states lies in shells that aren't named, such as most elements' outer s, or in no orbital, as between the atoms.", "These states are calculated without spin–orbit coupling, which would split Br 4p.", "The remaining notes are on the crystal's structure and ground state.", "In a crystal of molecules, the gap in r²SCAN+rVV10 was typically 35 to 45% narrower than by G₀W₀ in our tests."], "caution": "Some of these results are doubtful; see the notes after them.", "values": {"filled_shells": {"C 2p": {"electrons_per_atom": 2.7, "centre_eV": -5.18, "lower_mark_eV": -9.8, "upper_mark_eV": -1.4}, "H 1s": {"electrons_per_atom": 0.7, "centre_eV": -6.12, "lower_mark_eV": -10.0, "upper_mark_eV": -3.6}, "O 2p": {"electrons_per_atom": 4.3, "centre_eV": -4.86, "lower_mark_eV": -8.7, "upper_mark_eV": -2.0}, "N 2p": {"electrons_per_atom": 3.2, "centre_eV": -6.62, "lower_mark_eV": -11.6, "upper_mark_eV": -1.6}, "Br 4p": {"electrons_per_atom": 4.9, "centre_eV": -3.35, "lower_mark_eV": -6.9, "upper_mark_eV": -1.7}}, "shares_within_0.3_eV_of_the_valence_band_top_percent": {"C 2p": 66, "O 2p": 14, "N 2p": 11, "Br 4p": 8, "the rest": 2}, "shares_within_0.3_eV_of_the_conduction_band_bottom_percent": {"C 2p": 89, "O 2p": 2, "Br 4p": 2, "N 2p": 2, "the rest": 5}, "shares_of_the_highest_filled_state_percent": {"C 2p": 64, "O 2p": 14, "N 2p": 12, "Br 4p": 9, "the rest": 1}, "shares_of_the_lowest_empty_state_percent": {"C 2p": 89, "O 2p": 2, "Br 4p": 2, "N 2p": 1, "the rest": 6}}, "structure": {"cell": {"a": 24.704, "b": 6.565, "c": 7.62, "beta": 89.57}, "sites": [["C", "4a", 0, 0.088, 0], ["C", "4a", 0.0107, 0.3919, 0.8227], ["C", "4a", 0.0325, 0.2408, 0.9289], ["C", "4a", 0.1101, 0.2205, 0.1295], ["C", "4a", 0.132, 0.2628, 0.8455], ["C", "4a", 0.1785, 0.2529, 0.9371], ["C", "4a", 0.2352, 0.2543, 0.8901], ["C", "4a", 0.2534, 0.3625, 0.7424], ["C", "4a", 0.2727, 0.147, 0.9921], ["C", "4a", 0.3078, 0.3606, 0.6959], ["C", "4a", 0.3271, 0.1464, 0.9444], ["C", "4a", 0.3448, 0.2526, 0.7965], ["C", "4a", 0.423, 0.2676, 0.3506], ["C", "4a", 0.4452, 0.4139, 0.4614], ["C", "4a", 0.456, 0.1153, 0.2814], ["H", "4a", 0.0175, 0.0285, 0.5826], ["H", "4a", 0.0358, 0.5151, 0.7747], ["H", "4a", 0.225, 0.4502, 0.6661], ["H", "4a", 0.2591, 0.0635, 0.1069], ["H", "4a", 0.3211, 0.4458, 0.5815], ["H", "4a", 0.3557, 0.0615, 0.023], ["H", "4a", 0.3873, 0.254, 0.7608], ["H", "4a", 0.3803, 0.2727, 0.3187], ["H", "4a", 0.4199, 0.467, 0.0166], ["H", "4a", 0.4397, 0.0003, 0.1945], ["O", "4a", 0.0864, 0.2032, 0.2686], ["O", "4a", 0.165, 0.227, 0.1133], ["N", "4a", 0.0889, 0.2417, 0.9645], ["Br", "4a", 0.1218, 0.2652, 0.6046]], "relaxed_in": "r²SCAN+rVV10", "starting_structure": "a measured one from the Crystallography Open Database"}, "ground_state": {"method": "r²SCAN+rVV10", "program": "our DFT code", "energy_above_hull_meV_per_atom": 282, "magnetic_order": "none"}, "notes_on_the_results": {"notes": ["What a shell has below the lowest energy that is counted, as in the 2s bands of N, O and F, is left out, so its count can be short. That limit may run through a band here, so the marks and centres of H 1s and N 2p may depend on it.", "The remaining notes are on the crystal's structure and ground state.", "Its volume ends 7% smaller than in the measured structure from which it began. The calculation leaves out thermal and zero-point expansion."]}, "run_times": {"this_property": ["Our DFT code, r²SCAN+rVV10 single point with density of states (58 atoms, 4×4×4 k-mesh, 648-point k-mesh for the density of states): 4.6 min on 16 vCPUs (AMD EPYC)."]}}